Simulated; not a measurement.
{"fragment": "SiH2Cl2", "formula": "SiH2Cl2", "covered_by": "O*, 16 in the cell, or 12.9 a nm²", "face": "tetragonal WSi₂(112)", "about": "Part of a network of reactions for the thermal atomic layer deposition of WSi2 on itself. The slab was cut from the crystal at rev-vdW-DF2's lattice (a = 3.226, c = 7.858 Å), and is 8.4 Å thick, with its lowest 57% of atoms held and Si outermost. In rev-vdW-DF2 it had the lowest surface energy of 19 endings of 9 low-index faces that aren't polar, each in its smallest cell, at chemical potentials midway between those of the film's equilibria with its two neighbouring solids. In rev-vdW-DF2's tests of this slab with Cl, CO and an adatom, a finer k-mesh than the energies' moved an energy of adsorption by up to 0.005 eV (0.3%), a wider cell (where the site was the same) by 0.04 eV (2.4%), and more held layers by 0.09 eV (5.5%), where the percentages are of those energies' mean size. Its outer atoms shift off their symmetric places, in patterns that lie within 0.02 eV a cell of one another. The film is taken to be this form of the crystal, though it may grow in another, or be amorphous.", "method": "Plane-wave PAW DFT in our DFT code. rev-vdW-DF2 made the structures and vibrations, from starts that learned potentials proposed, and r²SCAN+rVV10, optB88-vdW and RPBE are single points on those structures. optB88-vdW is close kin to rev-vdW-DF2, so their agreement shows little. RPBE has no dispersion, so it binds large fragments too weakly, to the slab and to each other. A star marks what is adsorbed. Energies are electronic, with no zero-point energy unless they say so. PET-MAD ran with D3 dispersion. The slab is W24Si60, with its lowest 48 atoms held, in a cell of 1.24 nm² by 27.5 Å, with a dipole correction. Its k-mesh is 2×2 shifted for structures and 3×3 for energies, which are extrapolated from a Gaussian smearing of 0.2 eV. Each energy had a search for lower electronic states. rev-vdW-DF2's also tested for a magnet, and the other methods have spin only where it found one. In a bond or a structure the slab's atoms are marked (s) and the layer's (l), and z is from the slab's highest atom under the layer alone. Atoms count as bonded within 1.22 times the sum of their covalent radii plus 0.1 Å, and hollows of different stacking aren't told apart. Wavenumbers are with the slab held still, so by the reduced mass the stretch of a bond to one of its atoms is too low, by up to about half where that atom is much the lighter. The layer is held still too, so the stretch of a heavy atom's bond to one of its light atoms can be several times too low. The layer's copies are spectators, and whatever the equation names is added to them. Every structure has that same count, which stay whole on the slab but are arranged anew, and its energy is taken against the layer alone, as its own search arranged it, which needn't be the lowest way. What is added can squeeze the spectators into the rest of a small cell, which can cost more than on a wide face at this coverage. Only a metal atom that is added, bare or in a complex, may bond to spectators, and not if one of its ligands is their like. Any other bond to one counts as another species, and so as another step. Whether such a layer would form, or last at a process's temperature, isn't tested here.", "the_layer_alone_in_rev-vdW-DF2": {"copies_by_their_bonds": {"O to 2 Si": 12, "O to 2 Si and 1 W": 3, "O to 1 Si and 1 W": 1}, "copies_under_a_slab_atom": 3, "it_rebuilds_the_face": "It moves atoms of the slab by up to about 1.7 Å."}, "known_errors": ["Against 9 binding energies of H, O and small molecules on Ru, Rh and Ir, derived from measurements, the mean absolute error was 0.33 eV (29% of the mean size) in rev-vdW-DF2, 0.49 (43%) in r²SCAN+rVV10, 0.33 (29%) in optB88-vdW and 0.29 (25%) in RPBE. In rev-vdW-DF2, all of them were too strong. RPBE's error is mostly that of NH₃ and two alkanes, which it binds too weakly or not at all. In rev-vdW-DF2, 7 differences between them of over 0.2 eV (0.61 on average) were 25% off, and 100% had the right sign. So rev-vdW-DF2 missed our pass mark (0.2 eV and 25%, with differences under 50% off and 85% right in sign). Trends between faces are barely tested. No measured case had a halogen, a precursor or a large ligand, or was on Mo or a compound.", "That check is of clean faces. Among spectators only two values were checked, water's binding among O on Ru and CO's barrier to burning among O on Rh (with 0.44 of a layer, against the measured 0.5), and the mean absolute error was 0.18 eV (20% of the mean size) in rev-vdW-DF2, 0.33 (37%) in r²SCAN+rVV10, 0.18 (21%) in optB88-vdW and 0.27 (30%) in RPBE. These are too few for a pass.", "A lower arrangement may exist. A fragment that is no step's reactant has seldom had such a start.", "Of 161 random states and tops on covered faces, a search twice as long from another seed found one lower by over 0.1 eV for 29 (18%), by 1.12 eV at most, and only a higher one for 25. It found one for 1 of the 2 that had none.", "In 14 random cases with no spin in the narrower cells, VASP's r²SCAN+rVV10 gave the saddles' heights over their two ends within 0.008 eV of this program's on average (1.0% of their mean size), and 0.04 eV at worst."], "search": "The learned potential PET-MAD relaxed 112 starts, and then 64 changes to the lowest. The starts brought the free molecule down onto the layer or into a hole in it, or took its poses from the clean face, so a lower form may lie behind a barrier. Some were set aside, as it bonded to a spectator (9 starts); one of the slab's atoms left its site (1 start). Another learned potential relaxed the lowest again. DFT relaxed 6 of the proposed structures.", "reaction": "SiH2Cl2(g) → SiH2Cl2*", "its_energy_eV": {"covered": {"rev-vdW-DF2": -0.51, "r²SCAN+rVV10": -0.54, "optB88-vdW": -0.65, "RPBE": 0.25, "range": "0.90 eV, 185% of their mean size (0.14 eV without RPBE)", "signs": "differ, but only by RPBE's"}, "clean": {"rev-vdW-DF2": -0.38, "r²SCAN+rVV10": -0.39, "optB88-vdW": -0.46, "RPBE": 0.18}}, "rise_from_the_clean_face_eV": {"rev-vdW-DF2": -0.12, "r²SCAN+rVV10": -0.15, "optB88-vdW": -0.19, "RPBE": 0.08, "range": "0.27 eV, 200% of their mean size (0.07 eV without RPBE)", "signs": "differ, but only by RPBE's"}, "in_rev-vdW-DF2": {"bonded": "no bond to the slab", "bonded_on_the_clean_face": "no bond to the slab", "bonds_to_the_slab_Å": "none, and the nearest contact is 3.18 Å", "own_bonds_Å": {"Cl1–Si2": 2.07, "Si2–H3": 1.48, "Si2–H4": 1.48, "Si2–Cl5": 2.08}, "bader_charge_e": 0.05, "bader_charges_e": {"Cl1": -0.72, "Si2": 2.74, "H3": -0.62, "H4": -0.63, "Cl5": -0.73}, "work_function_eV": {"the_layer_alone": 5.9, "with_it": 5.32}, "wavenumbers_cm-1": "22 34 54 54 81 99 187 481 533 574 679 828 920 2212 2237", "to_the_nearest_spectators_Å": ["Si2–O(l) 3.16", "Cl1–O(l) 3.20", "Cl5–O(l) 3.39"], "structure_Å": "Cl1 0.00 0.00 2.65; Si2 1.44 1.26 3.42; H3 2.76 0.59 3.38; H4 1.00 1.64 4.78; Cl5 1.57 3.03 2.34; O(l) 2.47 0.37 0.58; O(l) 0.08 1.33 -0.26; O(l) -1.41 3.21 0.72"}, "notes_on_the_results": {"doubts": ["SiH2Cl2*, with the layer, moves an atom of the slab by about 1.68 Å, so it doesn't simply lie on the face as that was cut."]}, "run_times": ["a search for a fragment's layers with the learned potential PET-MAD (113 atoms): 4,256 s on 16 vCPUs (AMD EPYC).", "anneals by molecular dynamics, and relaxations with a learned potential, and not DFT (100 atoms): 118 s on one shared H100.", "relaxations with a learned potential, and not DFT, 2 runs (100 to 105 atoms): 2 to 3 s each on one shared H100.", "rev-vdW-DF2 relaxation of a slab in our DFT code, 8 runs (100 to 105 atoms): 111 to 374 s each on 16 vCPUs (AMD EPYC, Intel Xeon).", "rev-vdW-DF2 single point on a slab in our DFT code, with a search for lower electronic states, 4 runs (100 to 105 atoms): 39 to 299 s each on 16 vCPUs (AMD EPYC, Intel Xeon).", "a search for a fragment's poses with the learned potential PET-MAD (89 atoms): 483 s on 16 vCPUs (AMD EPYC).", "a search for a fragment's poses among spectators with the learned potential PET-MAD (105 atoms): 802 s on 16 vCPUs (AMD EPYC).", "r²SCAN+rVV10 single point on a slab in our DFT code, with a search for lower electronic states, 2 runs (100 to 105 atoms): 127 to 160 s each on 16 vCPUs (AMD EPYC).", "optB88-vdW single point on a slab in our DFT code, with a search for lower electronic states, 2 runs (100 to 105 atoms): 41 to 50 s each on 16 vCPUs (AMD EPYC).", "RPBE single point on a slab in our DFT code, with a search for lower electronic states, 2 runs (100 to 105 atoms): 59 to 95 s each on 16 vCPUs (Intel Xeon).", "rev-vdW-DF2 force constants of an adsorbate by finite differences in our DFT code (105 atoms): 392 s on 16 vCPUs (AMD EPYC)."]}